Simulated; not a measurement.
{"formula": "Cs4NpPu3Se8", "space_group": "R-3m", "property": "electric field gradients and quadrupole couplings", "method": {"name": "r²SCAN+rVV10", "program": "dft", "known_error": "In our tests on 74 crystals, none a known magnet or with a U, 83 quadrupole couplings lay typically 10% from the measured ones, but small ones can be far off, and in four salts with nearly degenerate d orbitals Fe's Mössbauer splittings were mostly 1.6 to 3 times too large."}, "notes": ["The gradients are for atoms at rest. Vzz is the tensor's principal value of largest size. A coupling is the size of eQVzz/h, for the isotope's tabulated quadrupole moment Q (Stone, IAEA, INDC(NDS)-0833, 2021). A site's number counts its element's sites in the structure's order.", "Spin–orbit coupling is left out, which can move the gradients at and beside Np and Pu. In our tests it moved some heavy elements' by next to nothing, and Bi's in Bi₂Se₃ by over half.", "The gradients are those of the magnetic state, whose order, uneven filling of the orbitals or slight distortion can give a site a gradient or an asymmetry that the structure's symmetry forbids. Where it makes a site's atoms differ, the largest is given. An NQR line leaves out the hyperfine field of that order, which would split it.", "The remaining notes are on the crystal's structure and ground state.", "A partly filled 5f shell has several states in r²SCAN, and a calculation can end in one that is up to 0.1 eV per atom above the lowest, with another gap and another ranking of the magnetic orders.", "The ground state's moments on neptunium and plutonium are the spins alone, without the orbital moments that spin–orbit coupling brings. The real moments on neptunium and plutonium, and their order, may be quite different, or they may vanish.", "r²SCAN puts the filled 5f levels of neptunium and plutonium too high and the empty ones too low, so the real gap may be much wider than r²SCAN's.", "r²SCAN+rVV10 can choose the wrong magnetic order, or give one to a crystal that really has none."], "structure": {"cell": {"a": 8.671, "c": 24.871}, "sites": [["Cs", "3a", 0, 0, 0], ["Cs", "9e", 0.5, 0, 0], ["Np", "3b", 0, 0, 0.5], ["Pu", "9d", 0.5, 0, 0.5], ["Se", "6c", 0, 0, 0.2291], ["Se", "18h", 0.1662, 0.8338, 0.563]], "relaxed_in": "r²SCAN+rVV10", "starting_structure": "a calculated one from the Alexandria database"}, "values": {"sites": {"Cs1": {"Vzz_1e21_V_per_m2": -13.1, "asymmetry": 0.0, "Vzz_axis": "along c", "isotope": "133Cs", "quadrupole_coupling_size_MHz": 1.09, "highest_NQR_line_MHz": 0.233}, "Cs2": {"Vzz_1e21_V_per_m2": -13.4, "asymmetry": 0.02, "Vzz_axis": "along c", "isotope": "133Cs", "quadrupole_coupling_size_MHz": 1.11, "highest_NQR_line_MHz": 0.238}, "Np": {"Vzz_1e21_V_per_m2": null}, "Pu": {"Vzz_1e21_V_per_m2": null}, "Se1": {"Vzz_1e21_V_per_m2": -0.021, "asymmetry": 0.0}, "Se2": {"Vzz_1e21_V_per_m2": -1.05, "asymmetry": 0.68}}}, "ground_state": {"method": "r²SCAN+rVV10", "program": "dft", "energy_above_hull_meV_per_atom": 11, "magnetic_order": "antiferromagnetic", "kind_of_order_is_decided_in_this_method": false}, "notes_on_the_results": {"notes": ["In 10²¹ V/m², Vzz comes out as +7.11 (asymmetry 0.00) at Np and +12.0 (asymmetry 0.19) at Pu. That isn't given as a value, since the f shell may be partly filled, and this calculation can't be relied on for which of its orbitals are filled."]}, "run_times": {"this_property": ["r²SCAN+rVV10 single point with electric field gradients (32 atoms, 49 k-points, spin-polarised): 2.4 min on 16 vCPUs (Intel Xeon)."]}}